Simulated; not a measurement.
{"formula": "Fe2Co3", "space_group": "I4/mmm", "property": "Bader charges", "method": {"name": "r²SCAN, with Bader's analysis of the density", "program": "our DFT code", "known_error": "In our tests on over 100 crystals, our DFT code's and VASP's mean charges of an element differed by 0.01 e in the median, and by about 0.3 e at most, in perchlorates, where our DFT code's match a calculation with all the electrons."}, "notes": ["Sites are numbered by element in the order of the structure's list, and are given only where an element's atoms differ by 0.05 e or more.", "A Bader charge is not an oxidation state: in a salt it's usually smaller, and in an alloy it also counts how the atoms share the space.", "Our own script averages the atoms' charges, and gives any maximum of the density on a bond between two like atoms of a non-metal or metalloid to those atoms.", "Electrons between the atoms, as in an electride, count as an atom's unless the density has a maximum there.", "The remaining notes are on the crystal's structure and ground state.", "r²SCAN can give a metal moments that are too large, or that the real one lacks, and can choose the wrong order."], "values": {"mean_charges_e": {"Fe": 0.26, "Co": -0.18}, "charges_of_unlike_sites_e": {"Co1": -0.25, "Co2": -0.14}, "mean_basin_volumes_Å3": {"Fe": 10.8, "Co": 11.6}}, "structure": {"cell": {"a": 2.826, "c": 14.147}, "sites": [["Fe", "4e", 0, 0, 0.399], ["Co", "2a", 0, 0, 0], ["Co", "4e", 0, 0, 0.199]], "relaxed_in": "r²SCAN", "starting_structure": "a calculated one from the Alexandria database"}, "ground_state": {"method": "r²SCAN", "program": "our DFT code", "energy_above_hull_meV_per_atom": 0, "magnetic_order": "ferromagnetic"}, "run_times": {"this_property": ["Our DFT code, r²SCAN single point with Bader charges (5 atoms, 1,600 k-points, spin-polarised): 47 s on 4 vCPUs (AMD EPYC)."]}}